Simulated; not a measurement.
{"fragment": "Mo((CH3)3CN)(N(CH3)2)", "formula": "MoC6H15N2", "face": "β-Mo₂N(001)", "about": "Part of a network of reactions for the thermal atomic layer deposition of Mo2N on itself. The slab was cut from the crystal at rev-vdW-DF2's lattice (a = 4.244, c = 7.987 Å), and is 10.3 Å thick, with its lowest 67% of atoms held and Mo and N outermost. In rev-vdW-DF2 it had the lowest surface energy of 12 endings with the film's own formula, of 8 low-index faces that aren't polar, each in its smallest cell. In rev-vdW-DF2's tests of this slab with Cl, CO and an adatom, a finer k-mesh than the energies' moved an energy of adsorption by up to 0.03 eV (1.3%), a wider cell (where the site was the same) by 0.01 eV (0.4%), and more held layers by 0.01 eV (0.6%), where the percentages are of those energies' mean size. In rev-vdW-DF2 3.5% of the bulk crystal's phonon modes are imaginary, down to 125i cm⁻¹, so it may distort, though this slab didn't. By that functional's static energies this ending would take up more N wherever the film is stable, so a lone fragment here binds to a face that would probably be partly covered. Vibrations are taken on a rigid slab, so by the reduced mass the stretch of a bond to one of its N, other than H's, can be a quarter or more too low. The film is taken to be this form of the crystal, though it may grow in another, or be amorphous.", "method": "Plane-wave PAW DFT. rev-vdW-DF2 made the structures and vibrations, from starts that learned potentials proposed, and r²SCAN+rVV10, optB88-vdW and RPBE are single points on those structures. optB88-vdW is close kin to rev-vdW-DF2, so their agreement shows little, and RPBE has no dispersion, so it binds large fragments too weakly. A star marks what is adsorbed. Each fragment is alone in its cell on a clean face, where a film that grows is crowded and rough. Energies are electronic, with no zero-point energy unless they say so. The slab is Mo72N36, with its lowest 72 atoms held, in a cell of 1.08 nm² by 27.5 Å, with a dipole correction. Its k-mesh is 2×2 shifted for structures and 3×3 shifted for energies, which are extrapolated from a Gaussian smearing of 0.2 eV. Each energy had a search for lower electronic states. rev-vdW-DF2's also tested for a magnet, and the other methods have spin only where it found one. Free molecules and solids were relaxed in rev-vdW-DF2 too, in cells and meshes of their own, and each method has one cutoff for them and the slab. Atoms count as bonded within 1.22 times the sum of their covalent radii plus 0.1 Å, and hollows of different stacking aren't told apart. Wavenumbers are with the slab held still, so by the reduced mass the stretch of a bond to one of its atoms is too low, by up to about half where that atom is much the lighter.", "search": "The learned potential PET-MAD relaxed 112 starts, which were made by docking it at random sites. It then tried 96 changes to the lowest. Another learned potential relaxed 144 more starts. DFT relaxed 3 of the proposed structures.", "known_errors": ["Against 9 binding energies of H, O and small molecules on Ru, Rh and Ir, derived from measurements, the mean absolute error was 0.33 eV (29% of the mean size) in rev-vdW-DF2, 0.49 (43%) in r²SCAN+rVV10, 0.33 (29%) in optB88-vdW and 0.29 (25%) in RPBE. In rev-vdW-DF2, all of them were too strong. RPBE's error is mostly that of NH₃ and two alkanes, which it binds too weakly or not at all. In rev-vdW-DF2, 7 differences between them of over 0.2 eV (0.61 on average) were 25% off, and 100% had the right sign. So rev-vdW-DF2 missed our pass mark (0.2 eV and 25%, with differences under 50% off and 85% right in sign). Trends between faces are barely tested. No measured case had a halogen, a precursor or a large ligand, or was on Mo or a compound.", "In all 26 whole reactions that were checked against tabulated enthalpies (of metal halides, carbonyls and RuO₄), all four methods put the way from the gaseous precursor to the film too far uphill, by a mean 1.6 to 1.9 eV a molecule (47% to 57% of the mean size). Their spread doesn't show this error, and how it's shared among the steps is unknown.", "A random 75 early fragments were searched again, about three times as hard and from another seed. In rev-vdW-DF2 that found a state over 0.1 eV lower (3% of a mean formation energy) in 6 of them, by at most 0.8 eV. The larger ones among them had had about 50 to 65 starts on PET-MAD, where later ones have 112."], "formation_energy_eV": {"reaction": "Mo(solid) + 6 CH4(g) + 2 NH3(g) → Mo((CH3)3CN)(N(CH3)2)* + 7.5 H2(g)", "rev-vdW-DF2": 2.72, "r²SCAN+rVV10": 3.13, "optB88-vdW": 2.46, "RPBE": 5.88, "range": "3.42 eV, 96% of their mean size (0.67 eV without RPBE)", "signs": "agree"}, "in_rev-vdW-DF2": {"bonded": "Mo to 4 Mo; N to 1 Mo (×2)", "bonds_to_the_slab_Å": {"Mo1–Mo(s)": [2.64, 2.65, 2.78, 2.79], "N15–Mo(s)": [2.06], "N20–Mo(s)": [2.24]}, "own_bonds_Å": {"C2–C6": 1.54, "C6–C7": 1.54, "C6–C11": 1.54, "Mo1–N15": 1.89, "C6–N15": 1.46, "Mo1–N20": 2.13, "C16–N20": 1.48, "N20–C21": 1.48}, "bader_charge_e": -0.61, "bader_charges_e": {"Mo1": 0.72, "C2": 0.01, "C6": 0.39, "C7": 0.01, "C11": 0.01, "N15": -1.11, "C16": 0.29, "N20": -1.1, "C21": 0.29}, "work_function_eV": {"clean": 4.15, "with_it": 3.22}, "d_band_centre_of_the_bonded_atoms_when_clean_eV": -0.3, "largest_move_of_a_slab_atom_Å": 0.15, "wavenumbers_cm-1": "39 62 71 94 104 112 132 158 184 202 216 235 241 262 276 287 294 296 302 354 387 434 493 512 518 630 773 881 890 896 923 985 1004 1004 1012 1054 1096 1111 1162 1190 1192 1193 1307 1316 1347 1368 1392 1405 1415 1418 1423 1425 1426 1433 1439 1441 1450 2834 2841 2842 2846 2904 2904 2914 2962 2966 2974 2994 3013 3014 3028 3032", "poses_and_their_eV_above_it_on_the_structures_mesh": [["Mo to 4 Mo; N to 1 Mo (×2)", 0.0], ["Mo to 4 Mo; N to 1 Mo (×2)", 0.2]], "structure_Å": "Mo1 0.00 0.00 1.53; C2 1.27 1.32 4.20; H3 1.68 1.75 5.13; H4 0.19 1.51 4.19; H5 1.46 0.23 4.22; C6 1.93 1.95 2.95; C7 3.44 1.67 2.97; H8 3.92 2.19 2.10; H9 3.90 2.08 3.88; H10 3.64 0.60 2.90; C11 1.66 3.46 2.93; H12 2.05 3.94 3.85; H13 2.19 3.92 2.07; H14 0.58 3.67 2.85; N15 1.32 1.33 1.77; C16 -1.01 -2.67 2.72; H17 -1.76 -3.48 2.63; H18 -0.06 -3.03 2.31; H19 -0.88 -2.46 3.80; N20 -1.48 -1.46 2.01; C21 -2.68 -0.98 2.72; H22 -3.02 -0.02 2.31; H23 -2.46 -0.85 3.80; H24 -3.50 -1.72 2.64; Mo(s) 1.50 1.50 -0.27; Mo(s) -1.53 -1.52 -0.23; Mo(s) 1.38 -1.42 -0.21; Mo(s) -1.41 1.39 -0.21"}, "doubts": ["Some of these results are doubtful; see the notes after them."], "notes_on_the_results": {"doubts": ["It had the program's warning on its electronic state: density in vacuum."]}, "run_times": ["a search for a fragment's poses with the learned potential PET-MAD (132 atoms): 1,685 s on 16 vCPUs (Intel Xeon).", "relaxations with a learned potential, and not DFT (132 atoms): 36 s on one shared H100.", "rev-vdW-DF2 relaxation of a slab, 4 runs (108 to 132 atoms): 56 to 429 s each on 16 vCPUs (AMD EPYC).", "rev-vdW-DF2 single point on a slab, with a search for lower electronic states, 3 runs (108 to 132 atoms): 31 to 1,487 s each on 16 vCPUs (AMD EPYC, Intel Xeon).", "r²SCAN+rVV10 single point on a slab, with a search for lower electronic states, 2 runs (108 to 132 atoms): 227 to 793 s each on 16 vCPUs (AMD EPYC, Intel Xeon).", "optB88-vdW single point on a slab, with a search for lower electronic states, 2 runs (108 to 132 atoms): 95 to 229 s each on 16 vCPUs (Intel Xeon).", "RPBE single point on a slab, with a search for lower electronic states, 2 runs (108 to 132 atoms): 122 to 219 s each on 16 vCPUs (Intel Xeon).", "rev-vdW-DF2 force constants of an adsorbate by finite differences in the DFT code, 4 runs (132 atoms): 787 to 1,761 s each on 16 vCPUs (AMD EPYC, Intel Xeon)."]}